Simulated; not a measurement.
{"formula": "TiSnTe2", "space_group": "R-3m", "property": "orbital make-up of the electronic states", "method": {"name": "r²SCAN+rVV10, with Löwdin's projections of the states", "program": "our DFT code", "known_error": "In our tests on 61 crystals, our DFT code and VASP agreed within 0.05 eV on a centre and 1 point on a share nine times in ten, but another choice of orbitals often changes a share by 10 to 60% of itself, and typically moves a centre by 0.1 eV, or by 0.3 for an early metal's d and 0.7 for a metal's p."}, "notes": ["Our DFT code projects the states on free atoms' orbitals, made orthogonal by Löwdin's method, and our own script averages over energy, so counts and shares are approximate.", "A shell's centre is the mean energy of the middle 80% of its filled states, over all its element's atoms, and its marks are the means around their 10% and 90% points. Its count includes its share of the bonds, so a formally empty shell has one too.", "Energies are from the Fermi level, and states are counted down to −17 eV. A shell may have gaps between its marks, so its centre is a mean and needn't be a level. Weight in a distant band can pull a mark far out, and the centre too.", "Densities of states are of both spins, and are converged to about 5%, except beside narrow peaks and in dips. Those at the Fermi level are averaged over about 0.1 eV, so beside a steep edge they take in its tail.", "The rest of the states lies in shells that aren't named, such as most elements' outer s, or in no orbital, as between the atoms. Most metals' empty p shells aren't projected on, so their neighbours' counts and shares take in part of that weight.", "These states are calculated without spin–orbit coupling, which would split Sn 5p and Te 5p."], "caution": "The crystal's structure or ground state is in some doubt; see the notes after the results.", "values": {"filled_shells": {"Ti 3d": {"electrons_per_atom": 2.9, "centre_eV": -2.26, "lower_mark_eV": -6.0, "upper_mark_eV": -0.2}, "Sn 5s": {"electrons_per_atom": 1.8, "centre_eV": -6.57, "lower_mark_eV": -8.5, "upper_mark_eV": -2.2}, "Sn 5p": {"electrons_per_atom": 2.1, "centre_eV": -2.51, "lower_mark_eV": null, "upper_mark_eV": -0.4}, "Te 5s": {"electrons_per_atom": 1.8, "centre_eV": -11.7, "lower_mark_eV": -12.6, "upper_mark_eV": -9.1}, "Te 5p": {"electrons_per_atom": 4.4, "centre_eV": -3.3, "lower_mark_eV": -5.4, "upper_mark_eV": -1.4}}, "states_at_the_fermi_level_per_eV_per_atom": 0.58, "mean_states_per_eV_per_atom_in_ranges_from_the_fermi_level": {"−1.5 to 0 eV": 0.44, "−0.3 to 0 eV": 0.56, "0 to 0.3 eV": 0.57, "0 to 1.5 eV": 0.85}, "shares_at_the_fermi_level_percent": {"Ti 3d": 58, "Sn 5p": 21, "Te 5p": 13, "Sn 5s": 3, "Te 5s": 1, "the rest": 4}, "states_at_the_fermi_level_per_eV_per_atom_of_its_element": {"Ti 3d": 1.34, "Sn 5s": 0.063, "Sn 5p": 0.49, "Te 5s": 0.009, "Te 5p": 0.16}}, "structure": {"cell": {"a": 3.678, "c": 29.234}, "sites": [["Ti", "3a", 0, 0, 0], ["Sn", "3b", 0, 0, 0.5], ["Te", "6c", 0, 0, 0.3925]], "relaxed_in": "r²SCAN+rVV10", "starting_structure": "a calculated one from the Alexandria database"}, "ground_state": {"method": "r²SCAN+rVV10", "program": "our DFT code", "energy_above_hull_meV_per_atom": 140, "magnetic_order": "antiferromagnetic", "kind_of_order_is_decided_in_this_method": false}, "notes_on_the_results": {"notes": ["Part of Sn 5p lies far down, among the s bands, which pull its lower mark down to −7.5 eV, so that isn't given as a value.", "Within 1.5 eV of the Fermi level the density of states, per eV and atom and averaged over about 0.1 eV, is highest (1.36) at +1.25 eV. Within 1.5 eV of the Fermi level it is lowest (0.30) at −0.75 eV.", "The remaining notes are on the crystal's structure and ground state.", "The magnetic order is undecided, since the lowest states are too close to rank with confidence. DFT often gives a metal weak moments that the real one lacks, so this one's may not be real."]}, "run_times": {"this_property": ["Our DFT code, r²SCAN+rVV10 single point with density of states, 2 runs (8 atoms, 21×21×21 k-mesh for the density of states, spin-polarised): 1.9 min (17×17×17 k-mesh) and 3.0 min (11×11×11 k-mesh) on 16 vCPUs."]}}